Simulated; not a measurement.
{"property": "adsorption energy", "adsorbate": "COS", "adsorbate_name": "carbonyl sulfide", "adsorbate_formula": "COS", "surface": "a free monolayer of MoS₂", "definition": "The energy of the slab with one adsorbate, less those of the relaxed clean slab and the free adsorbate, so that a negative one means binding. It has no zero-point, thermal or spin–orbit term.", "method": "Plane-wave PAW DFT, with a dipole correction and Gaussian smearing of 0.01 eV, extrapolated to none. r²SCAN+rVV10 relaxed the slabs at a cutoff of 570 eV with a shifted 2×2 mesh. rev-vdW-DF2, RPBE-D3, HSE06-D3 and ωB97M-V are self-consistent single points on those structures, at 510 eV (570 for ωB97M-V). D3 is the dftd3 library's, with zero damping for RPBE and Becke–Johnson damping for HSE06. The free adsorbate is in a box, at Γ. The DFT code's cutoffs are the middle of a smooth edge, and its single points have its search for lower electronic states. The slab's runs have no spin, and that with the adsorbate was tested for a magnetic state.", "slab": "The sheet has the bulk crystal's lattice, and one atom is held so that it can't drift. Its cell has 32 S and 16 Mo, and one adsorbate on one side, which is 0.72 per nm².", "search": "The learned potential PET-MAD with D3 proposed poses from 80 starts and 24 further moves. DFT took a few steps in 10 trials, and went on to relax 4. The search was for the whole molecule, and didn't look for its reactions, whose products may lie much lower. Starts were put in contact, so a barrier may lie between the gas and a structure here.", "known_errors": "Against 9 measured energies of hydrocarbons, N₂ and CO on graphite or graphene, r²SCAN+rVV10 passed our check. It missed them by 0.01 eV on average (3% of their mean), and changes between like cases by 0.02 eV (7%). The other methods' errors in the energies were 6% in rev-vdW-DF2 and 6% in RPBE-D3. None of those adsorbates had S, so this case counts as unchecked. In 76 adsorptions of molecules on silicon and, less often, its oxide and nitride, mostly weak ones, the mean differences from our values corrected to CCSD(T) were 8% (0.05 eV) for r²SCAN+rVV10, 10% for rev-vdW-DF2, 12% for ωB97M-V, 15% for RPBE-D3 and 17% for HSE06-D3. In 70 random cases, two searches that were at least as thorough as this one differed by over 0.05 eV in five (by up to 1.2 eV, or about 50%), and in a sixth only one of them found a minimum with the molecule whole. So a lower structure is missed in a few per cent or more. In 25 cases, 1.3 to 2 times the area moved the energy by 0.02 eV on average (1%), and 0.19 at most. In 27 cases on nine crystalline faces, a slab half as thick again moved it by 0.01 eV on average (1%) and 0.08 at most, but on rutile TiO₂(110) the thickness moved it by up to 0.3 eV (12%).", "adsorption_energy_eV": {"r²SCAN+rVV10": -0.21, "rev-vdW-DF2": -0.2, "RPBE-D3": -0.23, "HSE06-D3": -0.33, "ωB97M-V": -0.26}, "agreement": "The 5 functionals agree on the sign. They span 0.13 eV, or 62% of r²SCAN+rVV10's value.", "in_r²SCAN+rVV10": {"geometry": {"about": "A bond here is a distance within 0.4 Å of the sum of two covalent radii, or 0.3 Å with H.", "binding": "No atom of it is within bonding distance of the surface, and it has no ordinary hydrogen bond.", "pair_that_comes_nearest_to_a_bond_ang": {"adsorbate S to surface S": 3.67}, "height_of_its_lowest_O_over_the_outermost_S_ang": 3.04, "its_most_changed_bonds_free_and_adsorbed_ang": {"C–O": [[1.158, 1.158]], "S–C": [[1.557, 1.557]]}, "largest_move_in_the_slab_but_for_H_ang": {"S": 0.01}, "shortest_distance_to_its_periodic_images_ang": 10.42}, "parts_of_the_energy_eV": {"straining_the_slab": 0.0, "straining_the_adsorbate": 0.0, "joining_the_two_in_those_shapes": -0.21}, "rVV10's_term_within_the_whole_eV": -0.16, "bader_charges_e": {"net_on_the_adsorbate's_atoms": 0.0}, "dipole_of_the_free_adsorbate_debye": 0.8, "shift_of_the_vacuum_level_on_adsorption_eV": -0.06, "vibrations": {"about": "Harmonic and unscaled. The slab is fixed. Modes against the surface are rough, and those under 100 cm⁻¹ aren't listed.", "free_per_cm": [2116, 891, 528, 527], "adsorbed_per_cm": [2104, 891, 523, 519], "change_of_zero_point_energy_on_adsorption_eV": 0.01}, "structure": {"about": "In Å, from the slab's nearest atom, with z along the outward normal.", "cell_ang": [[12.693, 0.0, 0.0], [-6.346, 10.992, 0.0], [0.0, 0.0, 20.0]], "adsorbate": ["O -1.31 0.73 3.04", "C -2.29 1.33 3.20", "S -3.60 2.14 3.42"], "nearest_atoms_of_the_slab": ["S 0.00 0.00 0.00", "S -1.59 2.75 0.00", "S -3.18 0.00 0.00", "S -4.77 2.75 0.00", "Mo -1.59 0.92 -1.55", "S -1.59 -2.75 0.00", "S 1.58 2.75 0.00", "S -3.18 5.50 0.00", "S -6.35 0.00 0.00", "Mo -3.18 3.67 -1.55"]}}, "orbital_levels_from_the_vacuum_eV": {"about": "A thin slab's edges differ from a thick crystal's, and may be those of either face. An empty level within 1.2 eV of the vacuum is left out.", "r²SCAN+rVV10": {"clean_slab_over_the_whole_zone": {"highest_filled": -6.16, "lowest_empty": -4.4}, "free_adsorbate": {"highest_filled": -7.72, "lowest_empty": -1.66}, "clean_slab_on_the_mesh": {"highest_filled": -6.19, "lowest_empty": -4.34}, "with_the_adsorbate_on_the_mesh": {"highest_filled": -6.12, "lowest_empty": -4.28, "shares_of_those_on_the_adsorbate": [0.0, 0.0]}}, "HSE06": {"clean_slab_over_the_whole_zone": {"highest_filled": -6.38, "lowest_empty": -4.23}, "free_adsorbate": {"highest_filled": -8.29, "lowest_empty": -1.34}, "clean_slab_on_the_mesh": {"highest_filled": -6.44, "lowest_empty": -4.16}, "with_the_adsorbate_on_the_mesh": {"highest_filled": -6.39, "lowest_empty": -4.11, "shares_of_those_on_the_adsorbate": [0.0, 0.0]}}}, "runs_below": "They are those on the slab with its adsorbate, and any that ran out of memory. The references' had like inputs, and are left out with their warnings. The first steps were stopped after six on purpose, which the DFT code can call a failure.", "run_times": ["search for poses with the learned potential PET-MAD-S 1.6.0 and D3 (51 atoms): 533 s on 16 vCPUs (AMD EPYC).", "r²SCAN+rVV10 first steps from several poses in the DFT code, 3 runs (51 atoms): 380 to 509 s each on 8 vCPUs (AMD EPYC, Intel Xeon).", "r²SCAN+rVV10 relaxation, 4 runs (51 atoms): 36 to 330 s each on 8 vCPUs (AMD EPYC, Intel Xeon).", "r²SCAN+rVV10 forces at displaced structures, for vibrations, in the DFT code (51 atoms): 497 s on 8 vCPUs (AMD EPYC).", "r²SCAN+rVV10 single point, 2 runs (51 atoms): 416 to 494 s each on 8 vCPUs (AMD EPYC).", "rev-vdW-DF2 and RPBE single points (51 atoms): 89 s on 8 vCPUs (Intel Xeon).", "HSE06 single point (51 atoms): 1,574 s on 8 vCPUs (Intel Xeon).", "run in the DFT code that needed more memory: 1,675 s on 8 vCPUs (AMD EPYC).", "ωB97M-V single point (51 atoms): 1,882 s on 16 vCPUs (Intel Xeon)."]}